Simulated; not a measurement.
{"series": "O2* → 2 O* on Ir(111)", "what_changes": "the layer that covers the face", "about": "These values are gathered from the members' own records, and the series may have further members that aren't given here. A pair of members is compared in the methods that have both. The methods disagree on it if two put it in opposite orders, each by more than any stated margin, and it's otherwise too close to tell if one is within that margin. Signs are counted likewise. A percentage is null where the mean size is within the margin. Agreement between methods doesn't show that they're right.", "quantities": [{"quantity": "the top above the free molecule, in eV", "methods_and_checks": ["Plane-wave PAW DFT. rev-vdW-DF2 made the structures and vibrations, from starts that learned potentials proposed, and r²SCAN+rVV10, optB88-vdW and RPBE are single points on those structures. optB88-vdW is close kin to rev-vdW-DF2, so their agreement shows little. RPBE has no dispersion, so it binds large fragments too weakly, to the slab and to each other. A star marks what is adsorbed. Energies are electronic, with no zero-point energy unless they say so. PET-MAD ran with D3 dispersion. A covered cell keeps its whole layer, and no barrier to getting through that is counted. Against 15 barriers of small molecules on Ru, Rh, Ir and NiAl, derived from measurements (three are those of functionals that match molecular beams, one of them RPBE), the mean absolute error was 0.41 eV (46% of the mean size) in rev-vdW-DF2, 0.50 (55%) in r²SCAN+rVV10, 0.35 (39%) in optB88-vdW and 0.16 (18%) in RPBE. On average rev-vdW-DF2 put the 7 from the gas 0.56 eV (77%) too low, the 5 splittings on the surface 0.29 eV (31%) too low and the 3 recombinations 0.28 eV (22%) too high. In rev-vdW-DF2, 29 differences between them of over 0.2 eV (0.87 on average) were 58% off, and 86% had the right sign. So rev-vdW-DF2 missed our pass mark (0.2 eV and 25%, with differences under 50% off and 85% right in sign). RPBE met it. Trends between faces are barely tested. No measured case had a halogen, a precursor or a large ligand, or was on Mo or a silicide. That check is of clean faces. Among spectators only two values were checked, water's binding among O on Ru and CO's barrier to burning among O on Rh (with 0.44 of a layer, against the measured 0.5), and the mean absolute error was 0.18 eV (20% of the mean size) in rev-vdW-DF2, 0.33 (37%) in r²SCAN+rVV10, 0.18 (21%) in optB88-vdW and 0.27 (30%) in RPBE. These are too few for a pass."], "members": [{"member": "none", "rev-vdW-DF2": -1.46, "r²SCAN+rVV10": -1.32, "optB88-vdW": -1.51, "RPBE": -0.73}, {"member": "(Cp)*, 2 in the cell, or 1.2 a nm² (Cp is cyclopentadienyl, C5H5)", "note": "Its own record lists doubts.", "rev-vdW-DF2": -1.51, "r²SCAN+rVV10": -1.37, "optB88-vdW": -1.57, "RPBE": -0.77}, {"member": "(EtCp)*, 2 in the cell, or 1.2 a nm² (EtCp is ethylcyclopentadienyl, C7H9)", "note": "Its own record lists doubts.", "rev-vdW-DF2": -1.47, "r²SCAN+rVV10": -1.32, "optB88-vdW": -1.53, "RPBE": -0.7}, {"member": "(MeCp)*, 2 in the cell, or 1.2 a nm² (MeCp is methylcyclopentadienyl, C6H7)", "note": "Its own record lists doubts.", "rev-vdW-DF2": -1.65, "r²SCAN+rVV10": -1.52, "optB88-vdW": -1.7, "RPBE": -0.82}, {"member": "(Cp)*, 3 in the cell, or 1.9 a nm² (Cp is cyclopentadienyl, C5H5)", "note": "Its own record lists doubts. ", "rev-vdW-DF2": -1.63, "r²SCAN+rVV10": -1.49, "optB88-vdW": -1.7, "RPBE": -0.86}, {"member": "(EtCp)*, 3 in the cell, or 1.9 a nm² (EtCp is ethylcyclopentadienyl, C7H9)", "note": "Its own record lists doubts.", "rev-vdW-DF2": -1.59, "r²SCAN+rVV10": -1.45, "optB88-vdW": -1.64, "RPBE": -1.09}, {"member": "(MeCp)*, 3 in the cell, or 1.9 a nm² (MeCp is methylcyclopentadienyl, C6H7)", "note": "Its own record lists doubts.", "rev-vdW-DF2": -1.67, "r²SCAN+rVV10": -1.54, "optB88-vdW": -1.74, "RPBE": -0.84}, {"member": "acac*, 3 in the cell, or 1.9 a nm² (acac is acetylacetonate, C5H7O2)", "note": "Its own record lists doubts.", "rev-vdW-DF2": -1.55, "r²SCAN+rVV10": -1.38, "optB88-vdW": -1.61, "RPBE": -0.92}, {"member": "hfac*, 3 in the cell, or 1.9 a nm² (hfac is hexafluoroacetylacetonate, C5HO2F6)", "note": "Its own record lists doubts.", "rev-vdW-DF2": -1.34, "r²SCAN+rVV10": -1.28, "optB88-vdW": -1.38, "RPBE": -0.41}, {"member": "CH2CHCH2*, 2 in the cell, or 1.9 a nm²", "note": "Its own record lists doubts.", "rev-vdW-DF2": -1.66, "r²SCAN+rVV10": -1.54, "optB88-vdW": -1.72, "RPBE": -0.8}, {"member": "Me-amd*, 4 in the cell, or 2.5 a nm² (Me-amd is N,N'-dimethylacetamidinate, C4H9N2)", "note": "Its own record lists doubts.", "rev-vdW-DF2": -1.87, "r²SCAN+rVV10": -1.74, "optB88-vdW": -1.94, "RPBE": -1.11}, {"member": "CH2CHCH2*, 3 in the cell, or 2.9 a nm²", "note": "Its own record lists doubts.", "rev-vdW-DF2": -1.76, "r²SCAN+rVV10": -1.67, "optB88-vdW": -1.8, "RPBE": -0.73}, {"member": "PF3*, 3 in the cell, or 2.9 a nm²", "note": "Its own record lists doubts.", "rev-vdW-DF2": -1.41, "r²SCAN+rVV10": -1.29, "optB88-vdW": -1.48, "RPBE": -0.59}, {"member": "acac*, 5 in the cell, or 3.1 a nm² (acac is acetylacetonate, C5H7O2)", "note": "Its own record lists doubts. ", "rev-vdW-DF2": -1.42, "r²SCAN+rVV10": -1.35, "optB88-vdW": -1.46, "RPBE": -0.21}, {"member": "O*, 6 in the cell, or 5.8 a nm²", "note": "Its own record lists doubts.", "rev-vdW-DF2": -1.15, "r²SCAN+rVV10": -1.08, "optB88-vdW": -1.16, "RPBE": -0.28}, {"member": "CO*, 8 in the cell, or 7.8 a nm²", "note": "Its own record lists doubts.", "rev-vdW-DF2": -1.16, "r²SCAN+rVV10": -1.06, "optB88-vdW": -1.2, "RPBE": -0.07}, {"member": "Cl*, 8 in the cell, or 7.8 a nm²", "note": "Its own record lists doubts. ", "rev-vdW-DF2": -0.78, "r²SCAN+rVV10": -0.51, "optB88-vdW": -0.87, "RPBE": 0.22}, {"member": "O*, 10 in the cell, or 9.7 a nm²", "note": "Its own record lists doubts. ", "rev-vdW-DF2": -0.15, "r²SCAN+rVV10": -0.1, "optB88-vdW": -0.12, "RPBE": 0.79}], "agreement": {"margin": 0.05, "all methods but RPBE": {"on_each_member's_sign": {"agree": 18, "disagree": 0}, "on_each_pair's_order": {"agree": 130, "disagree": 0, "too_close_to_tell": 23}}, "all methods": {"on_each_member's_sign": {"agree": 16, "disagree": 2}, "on_each_pair's_order": {"agree": 109, "disagree": 17, "too_close_to_tell": 27}}, "r²SCAN+rVV10 against rev-vdW-DF2": {"on_each_member's_sign": {"agree": 18, "disagree": 0}, "on_each_pair's_order": {"agree": 130, "disagree": 0, "too_close_to_tell": 23}, "mean_difference": 0.123, "mean_absolute_difference_as_percent_of_the_mean_size": 8.8, "mean_absolute_difference_in_changes_between_members_as_percent_of_their_mean_size": 13.1}, "optB88-vdW against rev-vdW-DF2": {"on_each_member's_sign": {"agree": 18, "disagree": 0}, "on_each_pair's_order": {"agree": 135, "disagree": 0, "too_close_to_tell": 18}, "mean_difference": -0.05, "mean_absolute_difference_as_percent_of_the_mean_size": 3.8, "mean_absolute_difference_in_changes_between_members_as_percent_of_their_mean_size": 6.7}, "RPBE against rev-vdW-DF2": {"on_each_member's_sign": {"agree": 16, "disagree": 2}, "on_each_pair's_order": {"agree": 115, "disagree": 15, "too_close_to_tell": 23}, "mean_difference": 0.851, "mean_absolute_difference_as_percent_of_the_mean_size": 60.7, "mean_absolute_difference_in_changes_between_members_as_percent_of_their_mean_size": 47.2}}}]}